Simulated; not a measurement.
{"formula": "CdAl2S4", "space_group": "I-4", "property": "effective masses", "method": {"name": "r²SCAN without spin–orbit coupling or phonons, as the bare bands' conductivity masses, averaged over each edge's carriers at 300 K", "program": "The DFT code and BoltzTraP2 26.3.1", "known_error": "In our tests against HSE06 with spin–orbit coupling, r²SCAN's mean masses were 8% off for the electrons of 12 semiconductors and 13% off for the holes of nine, which were mostly too light."}, "notes": ["A carrier's mass is the harmonic mean over directions.", "The distance to the next band is the least at one k-point, among the states within 0.1 eV of the edge.", "Coordinates of k are in the reciprocal axes of the conventional cell.", "The remaining notes are on the crystal's structure and ground state.", "The gap in r²SCAN is typically 20 to 30% too narrow, by our tests."], "values": {"electron_mass_mₑ": 0.3, "electron_masses_by_direction_mₑ": {"in the ab plane": 0.27, "along c": 0.39}, "electron_density_of_states_mass_mₑ": 0.29, "effective_density_of_conduction_states_at_300_K_per_cm3": 4e+18, "conduction_bottom_at": "Γ", "distance_to_the_next_conduction_band_eV": 0.54, "hole_mass_mₑ": 2.9, "hole_masses_by_direction_mₑ": {"in the ab plane": 2.9, "along c": 3.0}, "hole_density_of_states_mass_mₑ": 8.6, "effective_density_of_valence_states_at_300_K_per_cm3": 6.3e+20, "valence_top_at": "near k = (0.13, 0.55, 0)", "distance_to_the_next_valence_band_eV": 0.04}, "structure": {"cell": {"a": 5.597, "c": 10.163}, "sites": [["Cd", "2a", 0, 0, 0], ["Al", "2b", 0, 0, 0.5], ["Al", "2c", 0, 0.5, 0.25], ["S", "8g", 0.2361, 0.2202, 0.6339]], "relaxed_in": "r²SCAN", "starting_structure": "a measured one from the Crystallography Open Database"}, "ground_state": {"method": "r²SCAN", "program": "dft", "energy_above_hull_meV_per_atom": 0, "magnetic_order": "none"}, "notes_on_the_results": {"notes": ["The remaining notes are on the crystal's structure and ground state.", "An estimate puts this formula's other structure higher. It rests on a stored DFT result in the DFT code's r²SCAN+rVV10, shifted by a fit to the scale of the DFT code's r²SCAN. Only the shift depends on a structure that a learned potential relaxed."]}, "run_times": {"this_property": ["r²SCAN single point with band energies, 3 runs (7 atoms, 4×4×4 k-mesh): from 6 s (bands at 1 k-point) to 12 s (bands at 67 k-points) on 4 vCPUs (AMD EPYC), summing to 28 s.", "r²SCAN single point with band energies, 4 runs (7 atoms, 4×4×4 k-mesh): from 8 s (bands at 320 k-points) to 12 s (bands at 287 k-points) on 16 vCPUs (AMD EPYC), summing to 41 s.", "BoltzTraP2, band interpolation and Boltzmann transport (7 atoms, 4 bands, 628 irreducible k-points): 36 s on 4 vCPUs (AMD EPYC).", "Together these used 15 vCPU-minutes."]}}